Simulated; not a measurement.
{"subject": "Segregation of Cl to the coincidence interface of W(001) with TiN(001)", "series": ["Guests at the coincidence interface of W(001) with TiN(001), in which the guest changes", "Cl at the interfaces of W (bcc), in which the other material or the faces that meet changes"], "method": "Plane-wave PAW r²SCAN, at a cutoff of 510 eV, with no spin–orbit coupling, zero-point energy or entropy. The periodic cell has 143 sites and one guest for every 0.80 nm² of the interface, 9.0 Å from its images. Its size is fixed, and its second interface, whose atoms are held, is 14.6 Å away across the W. The learned potential PET-MAD proposed forms at the interface from 78 starts. r²SCAN relaxed 8 of those forms, mostly the likeliest to be lowest. The perfect crystal, in a cell of 128 sites, was searched likewise. The starts had the guest both on sites and in holes, and an atom that it replaces goes to the perfect crystal. The interface has more symmetry than the whole cell, so some of the forms that were relaxed may be near copies. Only the lowest of any that match is listed. A guest beside a vacancy wasn't tried, and a large one may lie lower there. Nor was it tried on the sites of the TiN or inside that, where it may lie lower. Relaxations ran to 0.015 eV/Å, looser than the program's default, on 5 k-points with a Gaussian smearing of 0.25 eV. Each energy is a single point on 30 k-points, at a smearing of 0.15 eV, with a search for lower electronic states, extrapolated to no smearing. In those the program solves a few k-points and interpolates to the rest, which isn't its default, and the search's trials take a coarser mesh. The other cells' meshes are about as dense. The other methods are such single points on r²SCAN's lowest structures, scaled to their own volume of W: PBEsol (480 eV, lengths × 0.9952) and RPBE (480 eV, lengths × 1.0091). Neighbours are an element's atoms up to 1.25 times as far as its nearest. A segregation energy is a form's energy less that of the guest's lowest form in the perfect crystal, so a negative one means that the interface binds it. Whether the guest would dissolve or precipitate isn't tested.", "known_errors": "In our tests on 6 cases at interfaces, twice the area moved the lowest segregation energy by 0.04 eV on average (8% of the mean size, and at most 0.11 eV), and the change in the work of separation by 0.07 eV on average (8% of the mean size, and at most 0.18 eV). Harder searches on other potentials found a form over 0.05 eV lower, in the bulk or at the interface, in none of 20 random cases, and on the faces in 4 of 20. None of those tests had a compound wire or SiO2. ", "lab_check": "Too few measurements could be compared to pass or fail our segregation energies at interfaces. Against the only one, a loosely measured enthalpy at Al's interface with Al₂O₃, r²SCAN bound the guest too weakly, by 57% of the measured size.", "clean_interface": {"method": "r²SCAN", "surface_cells_of_wire_and_partner": [8, 9], "angle_between_their_shortest_lattice_vectors_deg": 45.0, "wire_strain_percent": 0, "partner_principal_strains_percent": [-0.2, -0.2], "wire_thickness_A": 14.6, "partner_thickness_A": 8.7, "wire_atoms_in_a_full_layer": 8, "wire_atoms_added_at_the_interface": -1, "wires_outer_layers": [{"atoms": 7, "spacing_from_the_partners_first_layer_A": 2.14}], "pairs_across_the_interface": {"W-N": {"shortest_A": 2.17, "within_2.8_A": {"pairs_per_nm2": 8.7, "mean_A": 2.23}}, "W-Ti": {"shortest_A": 2.57, "within_3.86_A": {"pairs_per_nm2": 39.8, "mean_A": 3.21}}}, "work_of_separation_J_m2": 2.54, "parted_face": "The faces keep the interface's own arrangement or number of atoms, so they aren't both perfect.", "work_of_adhesion_against_a_perfect_face_J_m2": 2.47, "work_of_parting_one_layer_within_the_wire_J_m2": 5.62, "found_by": "learned potentials' searches over translations and the number of the wire's atoms, with the lowest forms relaxed in r²SCAN. The orientation and termination were chosen, and the interface was kept sharp."}, "in_the_perfect_crystal": [{"form": "in place of W", "r²SCAN": {"site_without_the_guest": {"neighbours": "14 W at a mean 2.92 Å", "Voronoi_volume_A3": 15.9}, "guest_off_that_site_A": 0.56, "guest_to_neighbours_A": {"W": [2.47, 2.47, 2.47, 2.47, 2.69]}, "guest_Voronoi_volume_A3": 15.8, "largest_move_of_the_host_A": 0.08, "guest_Bader_charge_e": -0.8}}], "at_the_interface": [{"form": "interstitial, 1.1 Å from the plane", "r²SCAN": {"nearest_site_of_the_clean_cell_A": 2.12, "guest_to_neighbours_A": {"Ti": [2.37], "W": [2.4, 2.4, 2.47], "N": [2.81, 3.01, 3.01, 3.28]}, "guest_Voronoi_volume_A3": 16.1, "largest_move_of_the_host_A": 0.25, "guest_Bader_charge_e": -0.77, "segregation_energy_eV": -4.16}}, {"form": "in place of W, 1.1 Å from the plane", "r²SCAN": {"site_without_the_guest": {"neighbours": "1 N at a mean 2.17 Å, 7 W at a mean 2.87 Å and 3 Ti at a mean 2.94 Å", "Voronoi_volume_A3": 16.2}, "guest_off_that_site_A": 0.5, "guest_to_neighbours_A": {"Ti": [2.48], "W": [2.61, 2.62, 2.63, 2.64, 3.01, 3.1, 3.12, 3.24], "N": [2.81, 3.14, 3.14]}, "guest_Voronoi_volume_A3": 16.7, "largest_move_of_the_host_A": 0.26, "guest_Bader_charge_e": -0.8, "segregation_energy_eV": -4.1}}, {"form": "in place of W, 1.1 Å from the plane", "r²SCAN": {"site_without_the_guest": {"neighbours": "1 N at a mean 2.18 Å, 7 W at a mean 2.90 Å and 2 Ti at a mean 2.78 Å", "Voronoi_volume_A3": 16.4}, "guest_off_that_site_A": 1.09, "guest_to_neighbours_A": {"Ti": [2.34], "W": [2.39, 2.39, 2.51], "N": [2.93, 2.96, 3.07, 3.11]}, "guest_Voronoi_volume_A3": 16.8, "largest_move_of_the_host_A": 0.23, "guest_Bader_charge_e": -0.76, "segregation_energy_eV": -3.98}}, {"form": "in place of W, 1.0 Å from the plane", "r²SCAN": {"site_without_the_guest": {"neighbours": "1 N at a mean 2.17 Å, 5 W at a mean 2.76 Å and 3 Ti at a mean 2.94 Å", "Voronoi_volume_A3": 16.6}, "guest_off_that_site_A": 1.1, "guest_to_neighbours_A": {"Ti": [2.33], "W": [2.39, 2.39, 2.48], "N": [2.89, 3.0, 3.01, 3.17]}, "guest_Voronoi_volume_A3": 16.9, "largest_move_of_the_host_A": 0.29, "guest_Bader_charge_e": -0.76, "segregation_energy_eV": -3.92}}, {"form": "in place of W, 1.1 Å from the plane (the tightest site)", "r²SCAN": {"site_without_the_guest": {"neighbours": "2 N at a mean 2.64 Å, 8 W at a mean 2.93 Å and 2 Ti at a mean 2.65 Å", "Voronoi_volume_A3": 15.7}, "guest_off_that_site_A": 0.78, "guest_to_neighbours_A": {"W": [2.37, 2.47, 2.53], "Ti": [2.38], "N": [2.68, 3.07, 3.11]}, "guest_Voronoi_volume_A3": 16.7, "largest_move_of_the_host_A": 0.26, "guest_Bader_charge_e": -0.77, "segregation_energy_eV": -3.87}}, {"form": "in place of W, 1.0 Å from the plane", "r²SCAN": {"site_without_the_guest": {"neighbours": "1 N at a mean 2.17 Å, 7 W at a mean 2.90 Å and 2 Ti at a mean 2.78 Å", "Voronoi_volume_A3": 16.4}, "guest_off_that_site_A": 0.86, "guest_to_neighbours_A": {"W": [2.4, 2.43, 2.5], "Ti": [2.54, 2.58], "N": [2.69, 2.7]}, "guest_Voronoi_volume_A3": 16.7, "largest_move_of_the_host_A": 0.27, "guest_Bader_charge_e": -0.79, "segregation_energy_eV": -3.85}}, {"form": "off its site, 1.5 Å from the plane, with one W site (the roomiest) left empty 1.7 Å away", "r²SCAN": {"site_without_the_guest": {"neighbours": "12 W at a mean 2.91 Å", "Voronoi_volume_A3": 17.5}, "guest_off_that_site_A": 1.7, "guest_to_neighbours_A": {"W": [2.55, 2.58, 2.64, 2.72, 2.81], "Ti": [2.72], "N": [3.0, 3.05, 3.61, 3.65]}, "guest_Voronoi_volume_A3": 19.2, "largest_move_of_the_host_A": 0.19, "guest_Bader_charge_e": -0.76, "segregation_energy_eV": -2.5}}], "lowest_form": {"segregation_energy_eV": {"r²SCAN": -4.16, "PBEsol": -3.72, "RPBE": -3.65}, "agreement": "The methods agree on the sign. In r²SCAN, PBEsol and RPBE the interface binds the guest. They span 0.51 eV, or 12% of the largest."}, "cohesion": {"method": "The cell is parted between its two materials by 13 Å of vacuum, with a dipole correction, and relaxed. The change in the work of separation is the guest's energy on the faces less that in its lowest form at the interface (Rice and Wang's measure), so a positive one strengthens it and a negative one embrittles it. This is ideal brittle parting, with no plasticity, and it matters only as far as the guest gathers there. r²SCAN relaxed 6 of the potential's forms on the faces. The two materials stay joined at the cell's second interface.", "lab_check": "This sort missed its lab check, of the sign of a guest's effect on adhesion. With the guest in the lowest form that counted on either face, r²SCAN (in some cases r²SCAN+rVV10) had the right sign in 12 of 13 cases where it lowers a measured adhesion, and in 6 of 11 where it raises one (3 of 11 before we found values on oxides' faces unsound, and stopped counting them). With the guest kept on the wire's face those were 9 of 13 and 9 of 11. Most of the measurements are loose, and a bare face can be far more reactive than a real one.", "doubts": ["Some of these results are doubtful; see the notes after them."], "with_the_guest_on_the_face_of_the_wire": {"form": "added, 2.1 Å beyond the outermost plane of the face of W", "r²SCAN": {"guest_to_neighbours_A": {"W": [2.49, 2.5]}, "largest_move_of_the_host_A": 0.36, "guest_Bader_charge_e": -0.65, "change_in_work_function_eV": 0.19, "segregation_energy_eV": -7.98}, "change_in_work_of_separation_eV_per_guest": {"r²SCAN": -3.83, "PBEsol": -3.38, "RPBE": -3.85}, "at_this_coverage": {"r²SCAN": {"J_m2": -0.76, "percent_of_the_clean_work": -30.1}}, "agreement": "The methods agree on the sign. In r²SCAN, PBEsol and RPBE it lowers the work of this parting, which may not be the easiest. They span 0.47 eV, or 12% of the largest."}, "with_the_guest_on_the_face_of_the_other_material": {"form": "added, 2.4 Å beyond the outermost plane of the face of TiN", "r²SCAN": {"guest_to_neighbours_A": {"Ti": [2.34]}, "largest_move_of_the_host_A": 0.25, "guest_Bader_charge_e": -0.7, "change_in_work_function_eV": 1.35, "segregation_energy_eV": -7.18}, "change_in_work_of_separation_eV_per_guest": {"r²SCAN": -3.02, "PBEsol": -2.37, "RPBE": -3.07}, "at_this_coverage": {"r²SCAN": {"J_m2": -0.6, "percent_of_the_clean_work": -23.7}}, "agreement": "The methods agree on the sign. In r²SCAN, PBEsol and RPBE it lowers the work of this parting, which may not be the easiest. They span 0.70 eV, or 23% of the largest."}, "notes_on_the_results": {"doubts": ["A form on the faces that relaxed about 0.4 eV lower isn't counted, since in it the guest and another defect lie apart."]}}, "structure": {"about": "The lowest form at the interface, relaxed in r²SCAN, in Å, from the guest outwards. The interface is normal to z.", "cell": [[6.338, 6.338, 0.0], [-6.338, 6.338, 0.0], [-0.325, -0.159, 23.253]], "atoms": "Cl 0.00 0.00 0.00; Ti -0.47 0.00 2.32; W 0.87 1.63 -1.53; W 0.87 -1.64 -1.52; W 2.47 0.00 0.04; N 1.76 -0.01 2.19; N -0.45 2.14 2.06; N -0.45 -2.15 2.06; W -0.81 3.06 0.02; W -0.81 -3.07 0.02; W -2.28 -1.59 -1.58; W -2.28 1.58 -1.58; W -0.71 0.00 -3.15; N -2.59 0.00 2.01; Ti 1.65 2.04 2.24; Ti 1.64 -2.05 2.24; W -3.56 0.00 -0.01; Ti -2.51 2.07 2.18; Ti -2.51 -2.08 2.17; W 2.47 0.00 -3.09; W 2.42 3.32 0.06; W 2.42 -3.33 0.06; N -0.42 0.00 4.32; W -0.68 3.18 -3.10; W -0.68 -3.18 -3.10; Ti 3.87 -0.01 2.32; W 4.03 1.58 -1.45; W 4.03 -1.59 -1.45; Ti 1.72 0.00 4.36; Ti -0.43 -2.13 4.26; Ti -0.43 2.12 4.28; Ti -0.36 4.28 2.28; Ti -0.36 -4.29 2.28; N 3.84 2.07 2.33; Ti -2.55 0.00 4.24; N 3.84 -2.08 2.34; W -3.86 0.00 -3.11; N 1.74 4.15 2.16; N 1.75 -4.15 2.16; W 0.90 -1.59 -4.67; W 0.90 1.59 -4.67; W 0.87 4.78 -1.46; W 0.87 -4.78 -1.46; W 2.48 3.19 -3.09; W 2.48 -3.19 -3.09; N 1.69 2.10 4.34; N 1.69 -2.11 4.34; Ti -4.71 -0.01 2.28; N -2.53 -2.10 4.29; N -2.53 2.10 4.29; W -2.27 1.59 -4.70; W -2.27 -1.59 -4.70; W 5.64 0.00 0.04; N 3.81 0.00 4.40; N -0.41 4.22 4.36; N -0.41 -4.22 4.36; Ti 3.80 2.15 4.30; Ti 3.79 -2.16 4.30; Ti 1.73 4.19 4.29; Ti 1.73 -4.20 4.29; W -0.67 0.00 -6.25; N 5.92 -0.01 2.19; N -4.64 0.00 4.32; W 4.06 -1.58 -4.63; W 4.06 1.58 -4.64; Ti -0.44 -0.02 6.36; W 5.64 0.00 -3.09; N 1.69 0.00 6.44; W 0.89 4.75 -4.66; W 2.49 0.00 -6.24; W 0.89 -4.76 -4.66; N -0.42 2.11 6.41; N -0.41 -2.11 6.42; N -2.54 0.00 6.39; Ti 1.72 2.14 6.47; W -0.68 3.17 -6.24; Ti 1.72 -2.12 6.49; W -0.68 -3.17 -6.25; Ti -2.53 2.16 6.46; Ti -2.53 -2.15 6.47; W -3.85 0.00 -6.25; Ti 5.92 -0.01 4.36; W 2.49 3.17 -6.24; W 2.49 -3.17 -6.24; Ti 3.81 -0.01 6.52; Ti -0.45 -4.20 6.47; Ti -0.46 4.21 6.49; N 3.81 2.09 6.48; N 3.81 -2.10 6.49; N 1.69 -4.22 6.42; N 1.68 4.22 6.42; Ti -4.63 -0.02 6.41; W 0.91 -1.59 -7.82; W 0.91 1.58 -7.82; W -2.26 1.58 -7.84; W -2.26 -1.58 -7.85; W 5.66 0.00 -6.23; N -0.46 0.00 8.57; Ti 1.60 0.07 8.47; N 5.92 0.00 6.45; Ti -0.39 2.05 8.50; Ti -0.36 -2.07 8.55; Ti -2.54 0.00 8.46; W 4.08 -1.59 -7.79; W 4.08 1.59 -7.80; N -2.54 -2.07 8.37; N -2.54 2.06 8.41; N 1.71 2.18 8.60; N 1.72 -2.18 8.63; W 0.92 4.75 -7.82; W 0.91 -4.76 -7.82; W -0.67 0.00 -9.40; N -0.46 -4.16 8.60; N -0.46 4.15 8.62; N 3.79 -0.03 8.86; Ti 3.80 2.04 8.63; Ti 1.64 -4.28 8.50; Ti 3.80 -2.08 8.63; Ti 1.62 4.26 8.53; W 2.49 0.00 -9.37; N -4.62 -0.01 8.59; W -0.65 3.15 -9.38; W -0.66 -3.16 -9.39; W -3.82 0.00 -9.40; W 2.50 -3.19 -9.38; W 2.50 3.18 -9.39; Ti 5.98 0.06 8.49; W -0.92 -0.15 10.73; W 5.69 0.00 -9.36; W 2.43 -0.23 10.85; W 0.91 -1.58 -11.00; W 0.92 1.58 -11.02; W -1.00 3.20 10.76; W -0.94 -3.46 10.73; W 2.17 2.87 10.73; W -2.24 1.59 -11.04; W -2.24 -1.59 -11.05; W 2.23 -3.14 10.77; W -4.19 -0.15 10.73; W 4.10 -1.61 -10.86; W 4.09 1.61 -10.93; W 5.13 -0.21 10.87; W 0.95 4.76 -11.00; W 0.94 -4.76 -11.01"}, "run_times": ["relaxations with the learned potential PET-MAD, which propose the guest's sites, 3 runs (128 to 143 atoms): 73 to 401 s each on 16 vCPUs (AMD EPYC).", "r²SCAN relaxation, 13 runs (128 to 144 atoms): 126 to 1,775 s each on 8 vCPUs (AMD EPYC, Intel Xeon).", "r²SCAN single point, with a search for lower electronic states, in the DFT code, 10 runs (128 to 144 atoms): 486 to 1,500 s each on 16 vCPUs (AMD EPYC, Intel Xeon).", "PBEsol stresses of the perfect crystal, for its lattice, in the DFT code (1 atoms): 4 s on 16 vCPUs (AMD EPYC).", "PBEsol single point, with a search for lower electronic states, in the DFT code, 2 runs (128 atoms): 142 to 237 s each on 16 vCPUs (Intel Xeon).", "RPBE stresses of the perfect crystal, for its lattice, in the DFT code (1 atoms): 5 s on 16 vCPUs (AMD EPYC).", "RPBE single point, with a search for lower electronic states, in the DFT code (128 atoms): 291 s on 16 vCPUs (AMD EPYC 9755).", "RPBE single point, with a search for lower electronic states, in the DFT code, 7 runs (128 to 144 atoms): 15 to 47 s each on one H100.", "PBEsol single point, with a search for lower electronic states, in the DFT code, 6 runs (143 to 144 atoms): 27 to 63 s each on one H100.", "r²SCAN relaxation, 8 runs (143 to 144 atoms): 21 to 47 s each on one H100.", "r²SCAN single point, with a search for lower electronic states, in the DFT code, 4 runs (143 to 144 atoms): 76 to 95 s each on one H100."]}